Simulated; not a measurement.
{"formula": "Fe17InO24", "space_group": "Imm2", "property": "electric field gradients and quadrupole couplings", "method": {"name": "r²SCAN+U (U = 2.5 eV on Fe)", "program": "dft", "known_error": "In our tests on 74 crystals, none a known magnet or with a U, 83 quadrupole couplings lay typically 10% from the measured ones, but small ones can be far off, and in four salts with nearly degenerate d orbitals Fe's Mössbauer splittings were mostly 1.6 to 3 times too large."}, "notes": ["The gradients are for atoms at rest. Vzz is the tensor's principal value of largest size. A coupling is the size of eQVzz/h, for the isotope's tabulated quadrupole moment Q (Stone, IAEA, INDC(NDS)-0833, 2021). A site's number counts its element's sites in the structure's order.", "Spin–orbit coupling is left out, which can move the gradients at and beside In. In our tests it moved some heavy elements' by next to nothing, and Bi's in Bi₂Se₃ by over half.", "The gradients are those of the magnetic state, whose order, uneven filling of the orbitals or slight distortion can give a site a gradient or an asymmetry that the structure's symmetry forbids. Where it makes a site's atoms differ, the largest is given. An NQR line leaves out the hyperfine field of that order, which would split it.", "The remaining notes are on the crystal's structure and ground state.", "In our tests on oxides, the gap in r²SCAN with a U missed measured ones by 0.5 eV on average, and was about as often too wide as too narrow.", "r²SCAN+U can choose the wrong magnetic order, or give one to a crystal that really has none."], "caution": "Some of these results are doubtful; see the notes after them.", "values": {"sites": {"Fe1": {"Vzz_1e21_V_per_m2": 0.75, "asymmetry": 0.02}, "Fe2": {"Vzz_1e21_V_per_m2": 18.4, "asymmetry": 0.15}, "Fe3": {"Vzz_1e21_V_per_m2": -2.04, "asymmetry": 0.03}, "Fe4": {"Vzz_1e21_V_per_m2": 0.7, "asymmetry": 0.73}, "Fe5": {"Vzz_1e21_V_per_m2": -3.18, "asymmetry": 0.22}, "Fe6": {"Vzz_1e21_V_per_m2": -0.23, "asymmetry": 0.53}, "Fe7": {"Vzz_1e21_V_per_m2": -2.58, "asymmetry": 0.23}, "Fe8": {"Vzz_1e21_V_per_m2": 14.3, "asymmetry": 0.25}, "In": {"Vzz_1e21_V_per_m2": -0.26, "asymmetry": 0.91, "Vzz_axis": "along c", "isotope": "115In", "quadrupole_coupling_size_MHz": 4.93, "highest_NQR_line_MHz": 0.764}, "O1": {"Vzz_1e21_V_per_m2": 5.02, "asymmetry": 0.61, "isotope": "17O", "quadrupole_coupling_size_MHz": 3.11, "highest_NQR_line_MHz": 0.877}, "O2": {"Vzz_1e21_V_per_m2": 3.16, "asymmetry": 0.67, "isotope": "17O", "quadrupole_coupling_size_MHz": 1.96, "highest_NQR_line_MHz": 0.547}, "O3": {"Vzz_1e21_V_per_m2": 2.92, "asymmetry": 0.38, "isotope": "17O", "quadrupole_coupling_size_MHz": 1.81, "highest_NQR_line_MHz": 0.529}, "O4": {"Vzz_1e21_V_per_m2": 3.28, "asymmetry": 0.27, "isotope": "17O", "quadrupole_coupling_size_MHz": 2.03, "highest_NQR_line_MHz": 0.601}, "O5": {"Vzz_1e21_V_per_m2": 3.26, "asymmetry": 0.25, "isotope": "17O", "quadrupole_coupling_size_MHz": 2.02, "highest_NQR_line_MHz": 0.598}, "O6": {"Vzz_1e21_V_per_m2": 3.48, "asymmetry": 0.27, "isotope": "17O", "quadrupole_coupling_size_MHz": 2.15, "highest_NQR_line_MHz": 0.636}, "O7": {"Vzz_1e21_V_per_m2": 5.33, "asymmetry": 0.28, "isotope": "17O", "quadrupole_coupling_size_MHz": 3.3, "highest_NQR_line_MHz": 0.974}, "O8": {"Vzz_1e21_V_per_m2": 3.58, "asymmetry": 0.29, "isotope": "17O", "quadrupole_coupling_size_MHz": 2.21, "highest_NQR_line_MHz": 0.653}, "O9": {"Vzz_1e21_V_per_m2": 3.47, "asymmetry": 0.64, "isotope": "17O", "quadrupole_coupling_size_MHz": 2.15, "highest_NQR_line_MHz": 0.604}, "O10": {"Vzz_1e21_V_per_m2": 3.31, "asymmetry": 0.68, "isotope": "17O", "quadrupole_coupling_size_MHz": 2.05, "highest_NQR_line_MHz": 0.571}}}, "structure": {"cell": {"a": 5.96, "b": 18.01, "c": 8.545}, "sites": [["Fe", "2a", 0, 0, 0], ["Fe", "4c", 0.2477, 0, 0.378], ["Fe", "4d", 0, 0.0852, 0.6315], ["Fe", "4d", 0, 0.1657, 0.2606], ["Fe", "4d", 0, 0.2514, 0.6228], ["Fe", "4d", 0, 0.3323, 0.0009], ["Fe", "4d", 0, 0.4162, 0.6378], ["Fe", "8e", 0.2471, 0.1692, 0.8824], ["In", "2b", 0, 0.5, 0.2654], ["O", "4c", 0.2239, 0, 0.623], ["O", "4c", 0.2668, 0, 0.1261], ["O", "4d", 0, 0.0818, 0.39], ["O", "4d", 0, 0.0834, 0.8676], ["O", "4d", 0, 0.2485, 0.3921], ["O", "4d", 0, 0.2467, 0.8713], ["O", "4d", 0, 0.4062, 0.4011], ["O", "4d", 0, 0.4176, 0.8716], ["O", "8e", 0.2366, 0.1671, 0.6294], ["O", "8e", 0.2346, 0.3331, 0.6353]], "relaxed_in": "r²SCAN+U (U = 2.5 eV on Fe)", "starting_structure": "a calculated one from the Materials Project"}, "ground_state": {"method": "r²SCAN+U", "program": "dft", "energy_above_hull_meV_per_atom": 8, "magnetic_order": "ferrimagnetic"}, "notes_on_the_results": {"notes": ["By Löwdin's projections, In's p orbital along the axis of Vzz holds 0.42 electrons, and the two across it 0.42 each on average. These counts move charge from anions to cations, so they compare only between sites with like neighbours, and to about 0.03 electron. In our tests an imbalance of under 0.2 electron followed the gradient poorly.", "Where the asymmetry is near 1, Vzz's sign and axis say little.", "The remaining notes are on the crystal's structure and ground state.", "The lowest calculated mixture of competing phases rests on the fitted energy of Fe, with which that metal's compounds are usually off by 0.1 eV for each of its atoms, and seldom by over 0.3. Alloys and other metal-rich compounds of Fe are left out in r²SCAN+U, and one of them might lower the mixture.", "The electrons with a U may settle in several states, and this is the lowest that a search found in this cell."]}, "run_times": {"this_property": ["r²SCAN+U single point with electric field gradients (42 atoms, 96 k-points, spin-polarised): 2.0 min on 16 vCPUs (AMD EPYC).", "r²SCAN+U single point (42 atoms, 96 k-points, spin-polarised): 3.0 min on 16 vCPUs (AMD EPYC).", "Together these used 80 vCPU-minutes."]}}